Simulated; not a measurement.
{"formula": "Zr2Si", "space_group": "Pnma", "property": "magnetic ground state among collinear orders", "method": {"name": "r²SCAN", "program": "dft", "known_error": "On metals with no moment on V to Ni or in an f shell in our tests, it told rightly whether a magnet has a net moment or is an antiferromagnet in 4 of 7, gave moments to 7 of 18 that have no magnetic order, and made weak magnets' moments several times too large. Its competing phases and elements may have used any of our builds. Put on one zero, their energies agreed within 0.13 meV per atom in nine of ten, but about one magnetic run in fifty ended in another state."}, "notes": ["The moments are spins alone, and a site's is that within a sphere whose radius is about 0.4 of its atom's shortest bond.", "A label such as Zr1 counts that element's sites, in the structure's order."], "caution": "Some of these results are doubtful; see the notes after them.", "values": {"magnetic_order": "antiferromagnetic", "kind_of_order_is_decided_in_this_method": false, "net_moment_μB_per_formula_unit": 0.0, "site_moments_μB": {"Zr1": [0.04, -0.04], "Zr2": [0.19, -0.19]}, "list_of_orders": [{"order": "parallel spins", "energy_meV_per_magnetic_atom": 0}, {"order": "the ground state's order (spins opposed in all of the Zr2–Zr2 pairs at 4.79 Å)", "energy_meV_per_magnetic_atom": 0.1}, {"order": "spins opposed in half of the Zr2–Zr2 pairs at 4.79 Å", "energy_meV_per_magnetic_atom": 2.7}, {"order": "no moments", "energy_meV_per_magnetic_atom": 4.7}]}, "structure": {"cell": {"a": 7.122, "b": 3.869, "c": 8.649}, "sites": [["Zr", "4c", 0.0429, 0.25, 0.1664], ["Zr", "4c", 0.1355, 0.25, 0.5646], ["Si", "4c", 0.2428, 0.25, 0.8669]], "relaxed_in": "r²SCAN", "starting_structure": "a calculated one from the Open Quantum Materials Database"}, "ground_state": {"method": "r²SCAN", "program": "dft", "energy_above_hull_meV_per_atom": 122}, "notes_on_the_results": {"notes": ["By their coarse meshes of k-points, the list's energies can be several meV off.", "The crystal's relaxation moved far from the starting structure.", "The crystal lies 122 meV per atom above another structure of this formula, a measured one (COD 2310931) in space group I4/mcm.", "The magnetic order is undecided, since the lowest states are too close to rank with confidence. One of them has a net moment of 0.4 μB per formula unit, and the values are for another. Spins are parallel out to 3.87 Å, and opposed in all of the Zr2–Zr2 pairs at 4.79 Å and in all at 5.01 Å. The spins form (100) layers 1.6 to 1.9 Å apart, two up and two down. DFT often gives a metal weak moments that the real one lacks, so this one's may not be real.", "This is the lowest state found from 19 collinear starts. The list's distances and energies, per magnetic atom, are from rougher runs with fewer k-points, on the structure relaxed from parallel spins. With the full k-points, and relaxed only where that promised a gain, this state lies 0.2 meV per magnetic atom below parallel spins. Relaxing this order promised next to no gain, so its structure is the one to which the parallel start relaxed. The atoms that count as magnetic here are half of the Zr."]}}